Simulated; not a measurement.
{"property": "hyperfine couplings of a paramagnetic defect, as ESR and ENDOR would see them", "host": "wurtzite GaN", "formula": "GaN", "defect": "Li on a site of Ga", "symbol": "Li_Ga", "charge": 1, "spin_S": "3/2", "method": "Every coupling is calculated by DFT, and not measured, in the plane-wave PAW program VASP 6.6.1 (a patched build), with the tensors as in Szász, Hornos, Marsman and Gali (Phys. Rev. B 88, 075202). Each is under its method's name: the screened hybrid HSE06; DD-PBE0, an unscreened hybrid with a share of 1/ε∞ = 0.184 of exact exchange (with ε∞ from r²SCAN in our DFT code); the meta-GGA r²SCAN; or the GGA PBEsol. With less exact exchange a trapped carrier tends to spread further. The cell has 156 sites, on r²SCAN's lattice from our DFT code, with the Γ point alone, a cutoff of 435 eV and the PAW files Ga_d_GW, Li_sv_GW and N. The starting structure and the spin came from an earlier search over sites, shapes and spins, in r²SCAN and HSE06 in our DFT code. HSE06 relaxed it at that spin, aiming at forces under 0.05 eV/Å. Each method was then made self-consistent at that one structure and spin, from HSE06's orbitals. To show the one k-point's error, which is probably smaller in the hybrids, PBEsol was also run on a 2×2×2 Monkhorst–Pack mesh. The contact term includes VASP's perturbative term for the core's polarisation at N, which VASP finds with a GGA's potential in every method. It leaves out the frozen core's polarisation at Ga. No zero-field splitting is given, since this method can't give one for spins on heavier atoms or on separate anions. The calculation is scalar-relativistic, with no spin–orbit coupling, and so has no g shift and no orbital term. It has no vibrations either. Nuclear spins, moments and abundances are from EasySpin's table, after Stone (IAEA INDC(NDS)-0658 and 0650).", "lab_check": "For nuclei other than transition-metal guests' own, the method passed its check against 73 measured couplings of 45 centres: HSE06's median error in a coupling's size was 7%, with 65 within 30%. DD-PBE0's was 7%, r²SCAN's 10% and PBEsol's 19%. HSE06's median error in 16 measured quadrupole couplings' sizes was 8%, and 58 of 71 centres had the point group of their source's model. Signs weren't checked, and many of the measured values were read from abstracts or from others' tables. Another 8 measured centres have no finished calculation.", "known_error": "In tests in HSE06 on a few centres, the largest coupling of the atom with the most spin changed by up to 7% in a cell twice as large (5 centres, in SiC, AlN, Si₃N₄ and HfO₂), by up to 3% with a higher cutoff and finer grids (9 centres), and by under 1% when relaxed further (10). In the first two of those tests, weaker couplings changed by up to 11% and 6%. All of those were at the Γ point. For five more centres in smaller cells of InGaZnO₄, In₂O₃ and ZnO, three of them at a mean-value point, the higher cutoff and finer grids changed none by over 4%. In narrower gaps the spin reaches further, and the errors are larger: for Se⁺ in Si, in PBEsol, 512 sites on a mesh changed the nearest Si's coupling by about 20%, and a weaker one by over a factor of two. Each PAW file was tested on a few small radicals or free ions, against all-electron X2C in PySCF in the same functional, with the coupling's operator by our own code. Each isotope below has VASP's error in a for the worst test with s-like spin, and for the worst with pure p or d spin, whose a comes from polarisation alone, where there was such a test. Those errors are percentages of the all-electron HSE06 value, and a positive one lies on the side away from zero. With p or d spin, much of r²SCAN's and PBEsol's difference from HSE06 in a is this error in the core's treatment, so b and the atoms' spins compare the functionals more fairly. The field gradients weren't tested in that way. Quadrupole couplings of B, Zn, Ga, Ge and In may be somewhat off. Searching 61 defects again, with three times the random moves, found a lower state at 7 of their 183 stable charges (4%).", "definitions": "Couplings are for H = S·A·I, with the state's whole spin S, and include the sign of the isotope's magnetic moment. The isotropic part a is the contact term. The axial part b is half of the dipolar principal value of largest size, so an axial tensor has a + 2b along its axis and a − b across it. At g = 2, 28.0 MHz splits a line by 1 mT. Vzz is the electric field gradient's principal value of largest size, and η is |Vxx − Vyy|/|Vzz|. In the methods other than HSE06, b and Vzz are from the principal values whose axes lie nearest to HSE06's. An atom's spin is the net spin, in electrons, of all the space that is nearer to it than to any other atom, so a vacancy's is shared among its neighbours. The parts by angular momentum are those within its PAW sphere, which misses much of a diffuse orbital and can take in some of a neighbour's. Places are in Å from the defect's middle. They and the axes are in the Cartesian frame of the primitive cell below. A small v is a vacancy.", "notes": ["The search met a lower state, at this charge or another, in which the host had rearranged further or another defect had formed. That state wasn't taken as a start.", "Another state, with Sz = 1/2, was relaxed too, and in HSE06 lies 0.02 eV above this one, which is too close to tell which is the ground state. That one has opposed spins, and so is a mixture of spin states, whose own energies usually lie further apart.", "The quadrupole coupling of Li may be somewhat too large. "], "structure_in_HSE06": {"in_words": "One Li lies on a 4-fold site of Ga, with 4 N at 1.95 to 2.20 Å.", "atoms_as_element_x_y_z_spin": ["Li 0.00 0.00 0.00 0.11", "N -1.61 -0.93 -0.57 0.16", "N 1.76 -1.01 -0.64 0.71", "N 0.01 2.04 -0.64 0.71", "N 0.00 0.00 2.20 0.72"]}, "spin_on_all_atoms_by_element": {"HSE06": {"Ga": -0.07, "Li": 0.11, "N": 2.96}, "DD-PBE0": {"Ga": -0.07, "Li": 0.1, "N": 2.97}, "r²SCAN": {"Ga": -0.1, "Li": 0.07, "N": 3.02}, "PBEsol": {"Ga": 0.01, "Li": 0.06, "N": 2.94}, "PBEsol on the mesh": {"Ga": 0.02, "Li": 0.07, "N": 2.9}}, "isotopes": {"⁷Li": {"I": "3/2", "γ/2π_MHz/T": 16.548, "Q_barn": -0.04, "natural_abundance_percent": 92.41, "tests_on_radicals": {"with s-like spin": {"all_electron_a_in_HSE06_MHz": 385, "VASP's_error_percent": {"HSE06": -5, "r²SCAN": -7, "PBEsol": -4}}}}, "⁶⁹Ga": {"I": "3/2", "γ/2π_MHz/T": 10.248, "Q_barn": 0.171, "natural_abundance_percent": 60.108, "tests_on_radicals": {"with s-like spin": {"all_electron_a_in_HSE06_MHz": 1783, "VASP's_error_percent": {"HSE06": -1, "r²SCAN": -3, "PBEsol": 0}}, "with pure p spin": {"all_electron_a_in_HSE06_MHz": -310, "VASP's_error_percent": {"HSE06": 22, "r²SCAN": 31, "PBEsol": 5}}, "VASP's_error_in_b_in_HSE06_percent": -2}}, "¹⁴N": {"I": "1", "γ/2π_MHz/T": 3.078, "Q_barn": 0.02044, "natural_abundance_percent": 99.632, "tests_on_radicals": {"with s-like spin": {"all_electron_a_in_HSE06_MHz": 127, "VASP's_error_percent": {"HSE06": 2, "r²SCAN": 13, "PBEsol": 5}}, "with pure p spin": {"all_electron_a_in_HSE06_MHz": 26.2, "VASP's_error_percent": {"HSE06": 6, "r²SCAN": 67, "PBEsol": 22}}, "VASP's_error_in_b_in_HSE06_percent": 3}}}, "about_the_shells": "No symmetry was imposed on the runs. The approximate point group has those of the crystal's operations that keep the nearby atoms within 0.07 Å (0.2 Å in a flexible network, if its bonds match), and the main spins and their couplings within 15%, in HSE06 or on a mesh if one was run. Spins and tensors are averaged over it, since the supercell and its k-point often have less symmetry than the defect. Where they split like nuclei by more than that, the group found is too low. A shell is the nuclei of one element that lie about as far from the defect's middle and whose principal values match within about 5% of the largest, by symmetry or by chance. Its values are their mean, and its place, neighbours and axis are those of one of them. Only the defect's own atoms, those with the most spin and the most strongly coupled are given, and none that lies nearly as close to the defect's image in the next cell. The values are for one frozen structure, whose spin can be gathered on fewer atoms than ESR finds. A real centre that hops or tunnels between like distortions shows their average, and one on another of the host's sites may differ.", "approximate_point_group": "Cs", "shells": [{"nucleus": "⁷Li", "count": 1, "role": "the defect's own", "place_Å": "0.00 0.00 0.00", "from_the_nearest_atom_with_the_most_spin_Å": 2.13, "neighbours": "4 N at 1.95 to 2.20 Å", "spin_on_each_atom": {"HSE06": 0.112, "DD-PBE0": 0.098, "r²SCAN": 0.072, "PBEsol": 0.058, "PBEsol on the mesh": 0.072}, "spin_in_its_sphere_in_HSE06": {"s": -0.001, "p": 0.015}, "isotropic_a_MHz": {"HSE06": -2.53, "DD-PBE0": -6.04, "PBEsol": -5.32, "PBEsol on the mesh": -6.12}, "axial_b_MHz": {"HSE06": -0.7, "DD-PBE0": -0.55, "r²SCAN": -0.5, "PBEsol": -0.33, "PBEsol on the mesh": -0.3}, "principal_values_in_HSE06_MHz": [-3.94, -2.13, -1.52], "axis_of_b_in_HSE06": "0.80 0.46 0.39", "quadrupole_coupling_eQVzz/h_MHz": {"HSE06": 0.21, "DD-PBE0": 0.18, "r²SCAN": 0.17, "PBEsol": 0.14, "PBEsol on the mesh": 0.13}, "η_in_HSE06": 0.08}, {"nucleus": "⁶⁹Ga", "count": 2, "place_Å": "3.24 0.04 0.09", "from_the_nearest_atom_with_the_most_spin_Å": 1.95, "neighbours": "4 N at 1.93 to 1.95 Å", "spin_on_each_atom": {"HSE06": -0.005, "DD-PBE0": -0.004, "r²SCAN": -0.006, "PBEsol": 0.0, "PBEsol on the mesh": 0.0}, "spin_in_its_sphere_in_HSE06": {"s": -0.006, "p": -0.007, "d": 0.011}, "isotropic_a_MHz": {"HSE06": -39.7, "DD-PBE0": -37.8, "r²SCAN": -37.6, "PBEsol": -25.6, "PBEsol on the mesh": -25.9}, "axial_b_MHz": {"HSE06": 1.19, "DD-PBE0": 1.2, "r²SCAN": 0.89, "PBEsol": 0.83, "PBEsol on the mesh": 0.99}, "principal_values_in_HSE06_MHz": [-41.3, -40.6, -37.4], "axis_of_b_in_HSE06": "0.94 0.28 0.17", "quadrupole_coupling_eQVzz/h_MHz": {"HSE06": 15.0, "DD-PBE0": 13.7, "r²SCAN": 10.9, "PBEsol": 8.91, "PBEsol on the mesh": 9.74}, "η_in_HSE06": 0.17}, {"nucleus": "⁶⁹Ga", "count": 4, "place_Å": "-1.65 2.78 0.08", "from_the_nearest_atom_with_the_most_spin_Å": 1.95, "neighbours": "4 N at 1.92 to 1.95 Å", "spin_on_each_atom": {"HSE06": -0.006, "DD-PBE0": -0.005, "r²SCAN": -0.006, "PBEsol": 0.0, "PBEsol on the mesh": 0.0}, "spin_in_its_sphere_in_HSE06": {"s": -0.006, "p": -0.009, "d": 0.01}, "isotropic_a_MHz": {"HSE06": -35.8, "DD-PBE0": -34.2, "r²SCAN": -35.4, "PBEsol": -25.1, "PBEsol on the mesh": -25.1}, "axial_b_MHz": {"HSE06": 0.7, "DD-PBE0": 0.76, "r²SCAN": 0.6, "PBEsol": 0.64, "PBEsol on the mesh": 0.73}, "principal_values_in_HSE06_MHz": [-36.8, -36.3, -34.4], "axis_of_b_in_HSE06": "-0.55 0.83 -0.06", "quadrupole_coupling_eQVzz/h_MHz": {"HSE06": 13.9, "DD-PBE0": 12.7, "r²SCAN": 10.5, "PBEsol": 8.78, "PBEsol on the mesh": 9.49}, "η_in_HSE06": 0.37}, {"nucleus": "⁶⁹Ga", "count": 2, "place_Å": "0.00 1.85 -2.59", "from_the_nearest_atom_with_the_most_spin_Å": 1.96, "neighbours": "4 N at 1.93 to 1.96 Å", "spin_on_each_atom": {"HSE06": -0.006, "DD-PBE0": -0.005, "r²SCAN": -0.005, "PBEsol": 0.001, "PBEsol on the mesh": 0.001}, "spin_in_its_sphere_in_HSE06": {"s": -0.006, "p": -0.01, "d": 0.01}, "isotropic_a_MHz": {"HSE06": -33.7, "DD-PBE0": -32.6, "r²SCAN": -34.6, "PBEsol": -24.4, "PBEsol on the mesh": -24.9}, "axial_b_MHz": {"HSE06": 0.66, "DD-PBE0": 0.66, "r²SCAN": 0.56, "PBEsol": 0.76, "PBEsol on the mesh": 0.73}, "principal_values_in_HSE06_MHz": [-34.5, -34.2, -32.4], "axis_of_b_in_HSE06": "-0.07 0.66 0.75", "quadrupole_coupling_eQVzz/h_MHz": {"HSE06": 15.2, "DD-PBE0": 13.4, "r²SCAN": 10.6, "PBEsol": 8.38, "PBEsol on the mesh": 9.14}, "η_in_HSE06": 0.1}, {"nucleus": "⁶⁹Ga", "count": 1, "place_Å": "-1.64 -0.95 2.66", "from_the_nearest_atom_with_the_most_spin_Å": 1.95, "neighbours": "4 N at 1.93 to 1.95 Å", "spin_on_each_atom": {"HSE06": -0.007, "DD-PBE0": -0.006, "r²SCAN": -0.006, "PBEsol": 0.0, "PBEsol on the mesh": 0.0}, "spin_in_its_sphere_in_HSE06": {"s": -0.005, "p": -0.011, "d": 0.008}, "isotropic_a_MHz": {"HSE06": -31.7, "DD-PBE0": -30.8, "r²SCAN": -33.1, "PBEsol": -24.4, "PBEsol on the mesh": -24.7}, "axial_b_MHz": {"HSE06": 0.37, "DD-PBE0": 0.46, "r²SCAN": 0.45, "PBEsol": 0.64, "PBEsol on the mesh": 0.67}, "principal_values_in_HSE06_MHz": [-32.2, -32.0, -31.0], "axis_of_b_in_HSE06": "-0.42 -0.24 0.88", "quadrupole_coupling_eQVzz/h_MHz": {"HSE06": 14.6, "DD-PBE0": 13.6, "r²SCAN": 12.0, "PBEsol": 10.5, "PBEsol on the mesh": 11.1}, "η_in_HSE06": 0.34}, {"nucleus": "¹⁴N", "count": 3, "role": "the one with the most spin in HSE06", "place_Å": "0.00 0.00 2.20", "neighbours": "3 Ga at 1.95 Å and 1 Li at 2.20 Å", "spin_on_each_atom": {"HSE06": 0.716, "DD-PBE0": 0.656, "r²SCAN": 0.566, "PBEsol": 0.437, "PBEsol on the mesh": 0.479}, "spin_in_its_sphere_in_HSE06": {"s": 0.018, "p": 0.481}, "isotropic_a_MHz": {"HSE06": 7.92, "DD-PBE0": 6.82, "r²SCAN": 12.3, "PBEsol": 4.11, "PBEsol on the mesh": 4.5}, "core's_part_of_a_in_HSE06_MHz": -11.5, "axial_b_MHz": {"HSE06": 11.0, "DD-PBE0": 10.0, "r²SCAN": 8.44, "PBEsol": 5.8, "PBEsol on the mesh": 6.65}, "principal_values_in_HSE06_MHz": [29.9, -3.13, -3.02], "axis_of_b_in_HSE06": "0.07 0.04 1.00", "quadrupole_coupling_eQVzz/h_MHz": {"HSE06": 4.04, "DD-PBE0": 3.42, "r²SCAN": 2.3, "PBEsol": 0.85, "PBEsol on the mesh": 1.37}, "η_in_HSE06": 0.02}, {"nucleus": "⁶⁹Ga", "count": 3, "place_Å": "-1.59 -0.92 -2.49", "from_the_nearest_atom_with_the_most_spin_Å": 3.84, "neighbours": "4 N at 1.92 to 1.96 Å", "spin_on_each_atom": {"HSE06": -0.002, "DD-PBE0": -0.002, "r²SCAN": -0.002, "PBEsol": 0.002, "PBEsol on the mesh": 0.002}, "spin_in_its_sphere_in_HSE06": {"s": -0.002, "d": 0.003}, "isotropic_a_MHz": {"HSE06": -12.2, "DD-PBE0": -15.4, "r²SCAN": -19.0, "PBEsol": -14.2, "PBEsol on the mesh": -14.2}, "axial_b_MHz": {"HSE06": 0.61, "DD-PBE0": 0.73, "r²SCAN": 0.71, "PBEsol": 0.81, "PBEsol on the mesh": 0.87}, "principal_values_in_HSE06_MHz": [-13.0, -12.7, -11.0], "axis_of_b_in_HSE06": "-0.03 -0.01 1.00", "η_in_HSE06": 0.29}, {"nucleus": "¹⁴N", "count": 1, "place_Å": "-1.61 -0.93 -0.57", "from_the_nearest_atom_with_the_most_spin_Å": 3.35, "neighbours": "3 Ga at 1.91 to 1.92 Å and 1 Li at 1.95 Å", "spin_on_each_atom": {"HSE06": 0.162, "DD-PBE0": 0.194, "r²SCAN": 0.189, "PBEsol": 0.178, "PBEsol on the mesh": 0.206}, "spin_in_its_sphere_in_HSE06": {"s": 0.006, "p": 0.119}, "isotropic_a_MHz": {"HSE06": 3.58, "DD-PBE0": 3.35, "r²SCAN": 4.42, "PBEsol": 2.02, "PBEsol on the mesh": 2.57}, "core's_part_of_a_in_HSE06_MHz": -2.85, "axial_b_MHz": {"HSE06": 2.24, "DD-PBE0": 2.7, "r²SCAN": 2.43, "PBEsol": 1.96, "PBEsol on the mesh": 2.61}, "principal_values_in_HSE06_MHz": [8.06, 1.48, 1.22], "axis_of_b_in_HSE06": "0.81 0.47 0.36", "quadrupole_coupling_eQVzz/h_MHz": {"HSE06": -0.72, "DD-PBE0": -0.48, "r²SCAN": -0.69, "PBEsol": -0.92, "PBEsol on the mesh": -0.56}, "η_in_HSE06": 0.06}], "agreement_between_methods": {"about": "Each is against HSE06. The overlap is 1 − Σ|s − s′|/Σ(|s| + |s′|) over all atoms, and is 1 where their spins are the same. The counts and the mean are over the shells above that have a principal value of 5 MHz or more in HSE06, and the mean is of the changes' sizes, in the principal value whose axis lies nearest to that of HSE06's largest.", "DD-PBE0": {"overlap_of_the_atoms'_spins": 0.94, "shells_with_the_same_sign_of_a": "7 of 7", "same_strongest_shell": true, "mean_change_in_the_largest_principal_value_percent": 8}, "r²SCAN": {"overlap_of_the_atoms'_spins": 0.84, "shells_with_the_same_sign_of_a": "7 of 7", "same_strongest_shell": true, "mean_change_in_the_largest_principal_value_percent": 12}, "PBEsol": {"overlap_of_the_atoms'_spins": 0.71, "shells_with_the_same_sign_of_a": "7 of 7", "same_strongest_shell": true, "mean_change_in_the_largest_principal_value_percent": 29}}, "host_crystal": {"space_group": "P6_3mc", "primitive_cell_Å": ["3.1839 0.0000 0.0000", "-1.5920 2.7574 0.0000", "0.0000 0.0000 5.1846"], "supercell_matrix": [[3, -1, 1], [-2, -3, 2], [1, -2, -2]], "nearest_image_Å": 12.6}, "run_times": ["a rough start in PBEsol or PBEsol+U, an HSE06 relaxation, and the couplings in HSE06 and then in the three other methods, and in PBEsol on a mesh, in VASP (156 atoms): 9,565 s on 32 vCPUs (AMD EPYC).", "a rough start in PBEsol or PBEsol+U and an HSE06 relaxation of the other state, in VASP (156 atoms): 5,040 s on 32 vCPUs (AMD EPYC)."]}